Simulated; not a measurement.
{"material": "amorphous B₄₂Zn₄₀Si₁₈ oxide", "nominal_atomic_percent": {"B": 17.57, "O": 58.16, "Si": 7.53, "Zn": 16.74}, "how_its_cells_were_made": "The learned potential PET-MAD-S 1.6 cooled 6 melts of about 102 atoms (starting temperature 2700 to 3400 K) at 74 to 94 K/ps, with its pressure corrected to DFT's, to 45% of their starting temperature, and then to 300 K in a few ps. VASP, in r²SCAN+rVV10 without spin, then relaxed each glass's atoms and volume at 0 K. Springs kept the hot anions from pairing. So fast a quench leaves more disorder than a real glass has, and the composition may really crystallise or unmix.", "cell": "Number 2 of 6. One cell's values scatter about the glass's.", "atoms_in_the_cell": {"B": 18, "O": 58, "Si": 7, "Zn": 17}, "structure": {"method": "A learned potential's quench, last relaxed in r²SCAN+rVV10 by our DFT code.", "cubic_cell_side_angstrom": 10.297, "positions_angstrom": {"B": [[1.65, 3.4, 5.65], [9.18, 1.22, 9.92], [2.65, 6.05, 4.97], [0.91, 5.05, 9.84], [8.89, 7.7, 7.87], [2.76, 8.2, 1.71], [4.48, 3.43, 0.29], [6.72, 4.84, 2.12], [5.01, 6.22, 6.39], [7.4, 0.46, 8.5], [8.01, 3.06, 1.04], [8.81, 2.3, 6.3], [5.72, 10.2, 6.96], [7.92, 2.81, 8.47], [4.64, 9.45, 0.41], [3.93, 0.48, 8.55], [8.44, 9.01, 3.22], [0.21, 5.24, 4.71]], "O": [[1.86, 8.46, 2.75], [5.49, 10.14, 1.41], [5.55, 1.44, 3.41], [8.55, 0.01, 3.79], [7.09, 4.29, 3.31], [3.5, 6.43, 5.98], [1.49, 3.74, 9.77], [0.78, 3.94, 4.76], [8.68, 6.23, 1.24], [5.94, 5.88, 9.38], [9.48, 1.13, 6.01], [6.12, 9.99, 5.71], [4.63, 10.17, 9.51], [2.44, 2.41, 5.1], [9.87, 5.09, 9.23], [6.0, 6.0, 2.03], [7.24, 4.05, 8.43], [2.36, 8.56, 8.33], [5.57, 8.29, 3.62], [3.99, 4.49, 0.91], [3.19, 6.95, 1.56], [2.73, 1.09, 8.79], [8.21, 7.56, 9.07], [0.65, 8.41, 10.19], [2.61, 0.56, 3.35], [7.07, 4.14, 0.92], [9.27, 3.56, 1.64], [0.83, 5.32, 1.07], [5.03, 4.95, 7.08], [1.75, 6.09, 9.23], [1.27, 6.3, 5.1], [1.66, 3.79, 6.94], [2.06, 2.99, 2.36], [7.98, 2.93, 5.45], [3.24, 9.09, 5.04], [7.06, 1.72, 8.14], [5.23, 7.48, 7.1], [4.65, 3.47, 9.17], [8.29, 7.91, 6.69], [10.28, 7.55, 7.78], [6.01, 6.14, 5.29], [9.08, 2.83, 7.57], [4.48, 0.42, 7.27], [0.62, 9.54, 4.79], [6.63, 9.77, 7.99], [7.39, 1.91, 1.71], [3.22, 9.28, 0.93], [5.35, 8.18, 0.21], [4.82, 2.26, 0.89], [8.49, 7.94, 4.04], [8.48, 2.5, 9.92], [8.5, 0.19, 9.3], [9.44, 5.45, 5.74], [3.21, 5.49, 3.87], [9.97, 5.52, 3.42], [0.1, 1.07, 0.16], [8.19, 8.97, 1.87], [0.3, 1.57, 3.65]], "Si": [[1.89, 2.01, 3.6], [5.67, 4.57, 8.47], [9.72, 5.18, 1.89], [9.86, 0.5, 4.58], [2.09, 9.44, 4.0], [1.22, 7.58, 8.89], [5.79, 1.37, 1.8]], "Zn": [[6.2, 7.86, 8.74], [4.63, 6.31, 0.47], [7.62, 5.0, 5.09], [8.03, 5.56, 9.77], [9.21, 8.03, 0.55], [0.78, 2.72, 0.93], [4.91, 6.45, 3.63], [6.78, 8.08, 5.34], [10.18, 4.62, 7.41], [9.82, 7.53, 5.45], [6.41, 8.15, 1.9], [3.42, 8.29, 6.8], [2.52, 5.0, 2.11], [7.19, 2.35, 3.84], [2.57, 2.98, 8.42], [1.72, 10.1, 9.94], [4.89, 10.03, 4.19]]}}, "density": {"method": "The volume that VASP's r²SCAN+rVV10 gave after the learned potential's quench.", "known_error": "It was 4% from the measured density (root mean square) in 45 oxide glasses and dense films.", "g_per_cm3": 3.7}, "thermal_conductivity": {"method": "Calculated by the harmonic theory of Allen and Feldman, in r²SCAN+rVV10 without spin, by our plane-wave PAW DFT code. That relaxed the cell's atoms again at its volume, to 0.003 eV/Å, and found its force constants by perturbation theory, at 500 eV and Γ. They were interpolated to 4×4×4 wavevectors, with the long-ranged forces of the Born charges. A mode's diffusivity sums its couplings to the others by the heat flux, and we gave that sum's delta function a Gaussian's standard deviation of 1.5 meV, which is four spacings of the lower half of the modes. The modes have Bose–Einstein statistics, and the structure is frozen at every temperature. Anharmonicity, the long free paths of sound waves, any electrons' heat and a film's interfaces are left out.", "known_error": "It usually reads low, and it failed its check on films. For about 55 bulk oxide glasses at room temperature, it gave a median 0.8 of the measured value, and 0.65 to 1.1 for eight in ten. About a quarter of those were measured as diffusivities, which we multiplied by our own heat capacities. For 19 oxide and nitride films the median was 0.8 too, but that range was 0.5 to 1.6, and it predicted the changes between one laboratory's films no better than assuming none. In–Zn and In–Ga–Zn oxides read 0.45 to 0.75, and no oxide of Hf or Zr could be checked. Other temperatures are nearly unchecked, and the cold values can be much lower still, as Si₃N₄'s was at 100 K.", "at_300_k_w_per_m_k": 0.685, "along_x_y_and_z_at_300_k_w_per_m_k": [0.615, 0.675, 0.765], "by_temperature_w_per_m_k": {"100 K": 0.385, "150 K": 0.504, "200 K": 0.583, "250 K": 0.641, "300 K": 0.685, "400 K": 0.748, "500 K": 0.789, "600 K": 0.817}}, "dielectric_response": {"method": "Perturbation theory in r²SCAN+rVV10 by our DFT code, on a shifted 2×2×2 mesh, with the ions' part from the harmonic modes at Γ. One soft mode can dominate that part in a cell.", "known_error": "These weren't themselves checked against measurements. In 356 oxide cells both constants were a median 2% above those of a method in VASP, whose static constant erred by about 25% against measured oxides. That one was 1.6 to 1.8 times too high for five of nine films with much La or Zr, and only 0.4 to 0.6 of the four highest measured constants, those of Nb₂O₅, SrTa₂O₆, LaLuO₃ and a bismuth borate.", "electronic_dielectric_constant": 2.88, "static_dielectric_constant": 7.34, "mean_born_charges_e": {"B": 2.32, "O": -1.74, "Si": 3.22, "Zn": 2.16}}, "run_times": ["r²SCAN+rVV10 relaxation, perturbation theory with a field and Allen–Feldman sums in our DFT code (100 atoms): 393 s on 16 vCPUs (AMD EPYC)."]}